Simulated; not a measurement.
{"formula": "NbRhPd2", "space_group": "P4/mmm", "property": "orbital make-up of the electronic states", "method": {"name": "r²SCAN, with Löwdin's projections of the states", "program": "our DFT code", "known_error": "In our tests on 61 crystals, our DFT code and VASP agreed within 0.05 eV on a centre and 1 point on a share nine times in ten, but another choice of orbitals often changes a share by 10 to 60% of itself, and typically moves a centre by 0.1 eV, or by 0.3 for an early metal's d and 0.7 for a metal's p."}, "notes": ["Our DFT code projects the states on free atoms' orbitals, made orthogonal by Löwdin's method, and our own script averages over energy, so counts and shares are approximate.", "A shell's centre is the mean energy of the middle 80% of its filled states, over all its element's atoms, and its marks are the means around their 10% and 90% points. Its count includes its share of the bonds, so a formally empty shell has one too.", "Energies are from the Fermi level, and states are counted down to −12 eV, or −17 for Nb 4d. A shell may have gaps between its marks, so its centre is a mean and needn't be a level. Weight in a distant band can pull a mark far out, and the centre too.", "Densities of states are of both spins, and are converged to about 5%, except beside narrow peaks and in dips. Those at the Fermi level are averaged over about 0.1 eV, so beside a steep edge they take in its tail.", "The rest of the states lies in shells that aren't named, such as most elements' outer s, or in no orbital, as between the atoms. Most metals' empty p shells aren't projected on, so their neighbours' counts and shares take in part of that weight."], "structure": {"cell": {"a": 3.843, "c": 4.061}, "sites": [["Nb", "1a", 0, 0, 0], ["Rh", "1c", 0.5, 0.5, 0], ["Pd", "2e", 0, 0.5, 0.5]], "relaxed_in": "r²SCAN", "starting_structure": "a calculated one from the Alexandria database"}, "values": {"filled_shells": {"Nb 4d": {"electrons_per_atom": 4.0, "centre_eV": -3.7, "lower_mark_eV": -5.9, "upper_mark_eV": -1.2}, "Rh 4d": {"electrons_per_atom": 8.3, "centre_eV": -3.13, "lower_mark_eV": -5.5, "upper_mark_eV": -1.2}, "Pd 4d": {"electrons_per_atom": 9.2, "centre_eV": -3.92, "lower_mark_eV": -5.7, "upper_mark_eV": -1.7}}, "states_at_the_fermi_level_per_eV_per_atom": 0.28, "mean_states_per_eV_per_atom_in_ranges_from_the_fermi_level": {"−1.5 to 0 eV": 0.58, "−0.3 to 0 eV": 0.16, "0 to 0.3 eV": 0.83, "0 to 1.5 eV": 1.22}, "shares_at_the_fermi_level_percent": {"Nb 4d": 59, "Pd 4d": 19, "Rh 4d": 13, "the rest": 9}, "states_at_the_fermi_level_per_eV_per_atom_of_its_element": {"Nb 4d": 0.67, "Rh 4d": 0.14, "Pd 4d": 0.11}}, "ground_state": {"method": "r²SCAN", "program": "our DFT code", "energy_above_hull_meV_per_atom": 44, "magnetic_order": "none"}, "notes_on_the_results": {"notes": ["Within 1.5 eV of the Fermi level the density of states, per eV and atom and averaged over about 0.1 eV, is highest (1.65) at +0.60 eV. It stays above half of that from +0.12 to +1.43 eV. Within 1.5 eV of the Fermi level it is lowest (0.14) at −0.20 eV."]}, "run_times": {"this_property": ["Our DFT code, r²SCAN single point with density of states (4 atoms, 9×9×9 k-mesh, 4,624-point k-mesh for the density of states): 19 s on 4 vCPUs (AMD EPYC)."]}}